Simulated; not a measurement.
{"material": "amorphous SiO₂/largely crystalline HfO₂ with an oxide layer of 75% Lu and 25% Gd", "family": "dipole layers between amorphous silica and largely crystalline hafnia", "design": {"dopant": "Lu", "codopant": "Gd", "share": 25}, "added_cations_1e14_per_cm2": {"Gd": 1.81, "Lu": 5.44}, "method": "Learned potentials made this structure. NEP89 quenched the two films, and PET-MAD relaxed them, and then, with every mass set to 25 u, melted the middle of the stack at 5000 K, held it at 3200 K for 4.5 ps, cooled it to 1400 K in 9 ps and then to 100 K, and relaxed it. r²SCAN in VASP at 420 eV (PAW, Γ point, dipole correction) then relaxed it for up to 12 steps, towards 0.12 eV/Å. Atoms tagged 0 stayed where the potentials put them, and those tagged 2 moved as one body. A threshold shift is the vacuum step of a blank, which is the same stack with a layer of HfO₂, less this stack's. The learned potential is poor for open 4f shells, so it melted Y in place of Gd, and only the DFT relaxation tells the two apart. There Gd is trivalent, with its 4f electrons held in the core, so their levels are left out of the gap. Our DFT code has no PAW file of Eu, Gd or Yb with 4f in the core, so VASP calculated these cells. The undoped ones are our DFT code's.", "check_against_measurements": "This method missed its check: for six elements, differences between mean shifts were 0.32 V off, where 0.25 was allowed and predicting no change gives 0.44. That supports a large change's direction, and not its size. The other quantities are unchecked. Measured with Gd alone, in other stacks: about −0.35 V from a cap of unknown dose, though +0.11 V without the gate's silicon overlayer (Caraveo-Frescas et al., Applied Physics Letters, 2012). No measured shift was compared for Lu.", "limits": "There is no silicon channel, gate metal or fixed charge, and the layer was put at the interface by hand. The potentials have no explicit long-range electrostatics. PET-MAD's energies favour large dipoles more than r²SCAN's do, so it probably exaggerates differences between layers. The slab's free faces can set its gap. The melt's height is fixed by an assumed volume for each oxide, which the added thickness mostly repeats.", "note": "This is one small glass. Its step scatters from glass to glass by 0.6 to 1.2 V, depending on the layer, so only the mean of many is a prediction. A state's shares are of its weight inside VASP's PAW spheres, and another division would give other shares.", "zero_of_the_shifts": "The blank only adds HfO₂ to HfO₂, which should shift nothing, yet its vacuum step lies 0.26 ± 0.05 V from that of the stack with no layer, for an unknown cause. So the zero of these shifts is unsure by about that much, and those from the blank were mostly more negative than the measured ones.", "threshold_shift_of_all_cells_V": {"mean": -0.373, "standard_error": 0.072, "cells": 128, "mean_from_the_stack_with_no_layer": -0.108}, "r2SCAN": {"vacuum_step_hafnia_less_silica_eV": -0.334, "slab_gap_eV": 3.591, "highest_filled_state_shares": {"O": 0.93, "Si": 0.0, "Hf": 0.07, "Lu": 0.0, "Gd": 0.0}, "lowest_empty_state_shares": {"O": 0.24, "Si": 0.02, "Hf": 0.45, "Lu": 0.15, "Gd": 0.14}, "threshold_shift_V": -1.017, "largest_force_left_eV_per_angstrom": 0.324, "dopants": {"Gd": {"effective_coordination_number": 5.1, "oxygen_bond_angstrom": 2.289, "share_of_its_oxygens_on_Si": 0.09, "share_of_its_oxygens_on_Hf": 0.91}, "Lu": {"effective_coordination_number": 5.36, "oxygen_bond_angstrom": 2.185, "share_of_its_oxygens_on_Si": 0.43, "share_of_its_oxygens_on_Hf": 0.65}}, "Si_O_Si_bridges": 42, "oxygens_on_one_Si": 12, "O_O_bonds": 0}, "structure_from_the_learned_potentials": {"cell_angstrom": [10.5, 10.5, 29.0], "elements": "O O O O Si O O Si O Si O Si O O O O O Si Si O O Si Si Si O Si O O O Si O O O Si Si O O O Si O Si O O Si O Si O O Si O O O O O Si O O O O O O Si O Si Si O O O Si O O Si O O Hf O O O O O Hf O Hf Hf O O O Hf Hf O Hf Hf O O Hf Hf O O O O O O O O O Hf O O Hf Hf O O O O O O O Hf O O O Hf Hf Hf O Hf Hf O O O Hf O O O Hf O O O Hf O Hf O Hf O O O Lu O Lu O O O Gd Lu O O Gd Lu O Lu Lu O O O", "tags": "11101010110011101010101001111111010100000111000000000001100111001111000111221212221211212222211111112212122121221211212111211122221221122111212211111111111111111111", "positions_angstrom": [[10.3, 4.11, 10.274], [7.852, 8.328, 9.827], [9.826, 2.368, 12.125], [5.884, 2.443, 5.581], [2.793, 1.145, 11.505], [0.564, 1.267, 5.496], [6.764, 10.053, 11.655], [8.22, 1.629, 8.381], [8.879, 6.056, 9.43], [4.139, 5.234, 10.569], [4.979, 0.571, 7.346], [3.121, 4.092, 7.764], [7.656, 7.797, 12.478], [0.42, 8.975, 9.869], [10.19, 6.026, 11.888], [8.508, 2.124, 5.341], [9.332, 9.818, 11.72], [9.2, 8.319, 5.958], [1.416, 7.976, 9.068], [8.0, 7.351, 5.352], [5.616, 1.022, 9.842], [5.835, 0.018, 8.599], [7.894, 8.91, 11.37], [1.862, 1.843, 8.858], [3.276, 1.653, 5.712], [4.346, 7.796, 9.15], [8.508, 2.088, 9.892], [3.357, 4.837, 9.183], [6.437, 4.726, 15.518], [10.223, 5.735, 10.28], [7.432, 4.608, 12.636], [0.947, 6.468, 9.497], [7.012, 6.582, 7.629], [4.984, 5.343, 16.078], [3.934, 6.487, 6.251], [2.893, 8.32, 9.643], [9.583, 1.3, 7.578], [5.411, 6.386, 5.556], [4.66, 1.943, 6.531], [0.157, 7.94, 5.309], [6.974, 6.236, 6.028], [1.613, 0.02, 11.671], [3.004, 1.733, 10.006], [9.922, 2.56, 10.522], [1.915, 0.639, 7.767], [9.534, 1.0, 5.974], [1.792, 3.168, 7.896], [2.84, 7.321, 5.392], [8.152, 7.243, 8.589], [7.395, 0.229, 8.193], [2.162, 9.77, 5.506], [4.149, 7.168, 7.692], [7.429, 4.682, 5.71], [3.195, 5.057, 6.476], [1.643, 8.293, 5.889], [5.42, 4.24, 10.847], [4.84, 6.705, 10.233], [9.048, 9.944, 5.707], [7.467, 2.858, 7.623], [1.097, 4.985, 14.132], [6.475, 2.117, 12.082], [5.784, 0.808, 11.426], [4.41, 3.12, 7.62], [1.981, 0.748, 6.121], [6.109, 3.722, 12.228], [0.546, 1.696, 9.787], [5.38, 9.031, 8.996], [2.415, 2.124, 12.714], [7.337, 3.072, 6.015], [9.196, 7.953, 7.561], [1.437, 8.235, 7.486], [0.434, 9.412, 11.421], [2.459, 8.186, 17.545], [9.561, 5.317, 17.507], [2.166, 0.583, 23.263], [0.413, 6.981, 23.687], [5.356, 0.889, 19.238], [2.169, 9.83, 21.679], [7.57, 7.864, 15.64], [5.666, 9.837, 21.675], [9.165, 0.584, 23.261], [5.666, 7.31, 21.876], [9.103, 9.506, 19.431], [5.666, 0.587, 23.26], [3.454, 4.94, 15.636], [1.568, 5.839, 18.483], [5.666, 2.06, 21.87], [3.713, 1.895, 17.066], [7.417, 8.424, 22.159], [7.416, 4.541, 23.632], [5.665, 5.836, 23.264], [0.417, 3.169, 22.161], [3.917, 4.54, 23.636], [5.172, 8.855, 17.532], [3.893, 8.41, 16.047], [8.855, 4.379, 19.276], [9.12, 6.142, 14.421], [7.367, 5.667, 19.393], [4.082, 3.446, 19.966], [5.855, 1.916, 16.866], [0.416, 4.539, 23.632], [9.166, 7.305, 21.866], [7.362, 10.129, 18.087], [7.419, 6.984, 23.686], [7.402, 8.616, 20.063], [7.417, 3.173, 22.158], [2.166, 7.302, 21.873], [4.716, 9.888, 15.007], [3.915, 8.422, 22.163], [7.189, 1.594, 18.694], [7.416, 9.791, 23.634], [0.414, 9.789, 23.63], [9.031, 0.927, 19.329], [2.166, 2.052, 21.871], [3.898, 8.608, 20.028], [3.649, 6.006, 19.868], [3.914, 6.982, 23.691], [5.407, 5.059, 19.644], [9.167, 2.055, 21.872], [5.077, 5.097, 17.661], [8.173, 3.065, 17.584], [2.25, 4.294, 19.574], [3.915, 3.173, 22.161], [7.381, 2.904, 15.786], [0.46, 7.189, 15.785], [2.27, 7.58, 19.403], [2.165, 5.833, 23.265], [5.665, 4.588, 21.677], [3.915, 1.732, 23.687], [3.917, 9.79, 23.636], [0.46, 6.849, 13.75], [7.415, 1.734, 23.685], [9.163, 9.833, 21.676], [0.466, 8.468, 19.955], [5.626, 9.467, 19.402], [9.167, 4.582, 21.675], [0.416, 1.73, 23.69], [0.318, 3.702, 19.932], [9.125, 6.998, 16.55], [3.34, 2.288, 15.229], [9.166, 5.835, 23.258], [2.714, 0.233, 16.735], [0.417, 8.418, 22.158], [2.168, 4.581, 21.68], [4.249, 0.51, 11.989], [2.356, 3.263, 17.754], [0.954, 9.364, 16.439], [7.654, 0.976, 15.008], [2.735, 0.396, 14.389], [9.122, 3.05, 14.739], [5.126, 3.848, 13.466], [0.798, 8.316, 12.512], [1.367, 4.924, 16.53], [9.392, 1.068, 13.824], [9.64, 8.668, 17.554], [3.157, 5.212, 11.828], [6.664, 9.844, 16.054], [9.477, 4.291, 13.088], [2.294, 8.705, 14.841], [3.077, 3.982, 13.584], [7.021, 6.523, 13.983], [7.335, 3.154, 20.019], [0.501, 0.292, 14.848], [5.057, 6.848, 15.383]]}, "structure_after_r2SCAN": {"cell_angstrom": [10.5, 10.5, 29.0], "elements": "O O O O Si O O Si O Si O Si O O O O O Si Si O O Si Si Si O Si O O O Si O O O Si Si O O O Si O Si O O Si O Si O O Si O O O O O Si O O O O O O Si O Si Si O O O Si O O Si O O Hf O O O O O Hf O Hf Hf O O O Hf Hf O Hf Hf O O Hf Hf O O O O O O O O O Hf O O Hf Hf O O O O O O O Hf O O O Hf Hf Hf O Hf Hf O O O Hf O O O Hf O O O Hf O Hf O Hf O O O Lu O Lu O O O Gd Lu O O Gd Lu O Lu Lu O O O", "tags": "11101010110011101010101001111111010100000111000000000001100111001111000111221212221211212222211111112212122121221211212111211122221221122111212211111111111111111111", "positions_angstrom": [[10.31, 4.076, 10.174], [7.831, 8.326, 9.803], [9.916, 2.347, 12.065], [5.884, 2.443, 5.581], [2.768, 1.102, 11.498], [0.564, 1.267, 5.496], [6.746, 10.04, 11.622], [8.22, 1.629, 8.381], [8.896, 6.053, 9.403], [4.189, 5.215, 10.526], [4.979, 0.571, 7.346], [3.121, 4.092, 7.764], [7.652, 7.763, 12.428], [0.382, 8.897, 9.83], [10.302, 5.999, 11.796], [8.508, 2.124, 5.341], [9.313, 9.812, 11.66], [9.2, 8.319, 5.958], [1.424, 7.936, 9.051], [8.0, 7.351, 5.352], [5.6, 1.025, 9.837], [5.835, 0.018, 8.599], [7.881, 8.903, 11.349], [1.862, 1.843, 8.858], [3.276, 1.653, 5.712], [4.346, 7.795, 9.153], [8.487, 2.087, 9.894], [3.379, 4.849, 9.157], [6.627, 4.556, 15.36], [10.259, 5.701, 10.2], [7.609, 4.494, 12.495], [0.98, 6.406, 9.391], [7.012, 6.582, 7.629], [5.087, 5.102, 15.823], [3.934, 6.487, 6.251], [2.886, 8.301, 9.652], [9.583, 1.3, 7.578], [5.411, 6.386, 5.556], [4.66, 1.943, 6.531], [0.157, 7.94, 5.309], [6.974, 6.236, 6.028], [1.549, 0.029, 11.557], [2.983, 1.766, 10.028], [9.929, 2.539, 10.47], [1.915, 0.639, 7.767], [9.534, 1.0, 5.974], [1.792, 3.168, 7.896], [2.84, 7.321, 5.392], [8.152, 7.243, 8.589], [7.395, 0.229, 8.193], [2.162, 9.77, 5.506], [4.149, 7.168, 7.692], [7.429, 4.682, 5.71], [3.195, 5.057, 6.476], [1.643, 8.293, 5.889], [5.505, 4.239, 10.722], [4.859, 6.703, 10.221], [9.048, 9.944, 5.707], [7.467, 2.858, 7.623], [1.209, 4.903, 13.938], [6.35, 2.114, 12.116], [5.753, 0.782, 11.419], [4.41, 3.12, 7.62], [1.981, 0.748, 6.121], [6.189, 3.76, 12.125], [0.519, 1.653, 9.723], [5.366, 9.036, 8.987], [2.459, 2.047, 12.752], [7.337, 3.072, 6.015], [9.196, 7.953, 7.561], [1.437, 8.235, 7.486], [0.396, 9.397, 11.358], [2.61, 8.041, 17.322], [9.594, 5.286, 17.352], [2.168, 0.449, 22.946], [0.415, 6.848, 23.37], [5.224, 0.785, 18.717], [2.171, 9.696, 21.362], [7.656, 7.723, 15.481], [5.668, 9.703, 21.358], [9.167, 0.45, 22.944], [5.668, 7.176, 21.559], [9.106, 9.428, 19.167], [5.668, 0.453, 22.942], [3.486, 4.871, 15.456], [1.607, 5.692, 18.214], [5.668, 1.926, 21.552], [3.942, 1.782, 17.11], [7.419, 8.29, 21.842], [7.418, 4.407, 23.315], [5.667, 5.702, 22.947], [0.419, 3.035, 21.844], [3.919, 4.406, 23.319], [5.334, 8.59, 17.287], [4.055, 8.173, 15.837], [8.894, 4.283, 19.055], [9.269, 6.088, 14.285], [7.386, 5.563, 19.132], [4.106, 3.279, 19.66], [6.136, 1.847, 16.62], [0.418, 4.405, 23.315], [9.168, 7.171, 21.549], [7.38, 10.05, 17.898], [7.421, 6.85, 23.369], [7.406, 8.503, 19.768], [7.419, 3.04, 21.841], [2.168, 7.168, 21.556], [4.873, 9.671, 14.814], [3.917, 8.288, 21.846], [7.225, 1.517, 18.434], [7.418, 9.657, 23.317], [0.416, 9.655, 23.313], [9.029, 0.844, 19.114], [2.168, 1.918, 21.554], [3.933, 8.464, 19.735], [3.707, 5.851, 19.557], [3.916, 6.848, 23.374], [5.473, 4.906, 19.362], [9.169, 1.921, 21.554], [5.152, 4.746, 17.395], [8.396, 2.93, 17.435], [2.293, 4.151, 19.288], [3.917, 3.039, 21.844], [7.652, 2.817, 15.632], [0.586, 7.134, 15.638], [2.307, 7.41, 19.143], [2.167, 5.699, 22.947], [5.667, 4.454, 21.36], [3.917, 1.598, 23.37], [3.919, 9.657, 23.319], [0.63, 6.807, 13.647], [7.417, 1.6, 23.368], [9.165, 9.699, 21.359], [0.484, 8.316, 19.659], [5.626, 9.359, 19.1], [9.169, 4.448, 21.358], [0.418, 1.596, 23.373], [0.343, 3.581, 19.635], [9.247, 6.962, 16.365], [3.776, 2.174, 15.184], [9.168, 5.701, 22.941], [2.948, 0.158, 16.649], [0.419, 8.285, 21.841], [2.17, 4.447, 21.363], [4.217, 0.424, 11.954], [2.388, 3.088, 17.52], [1.168, 9.287, 16.316], [7.982, 0.921, 14.837], [3.032, 0.358, 14.401], [9.48, 3.041, 14.697], [5.214, 4.188, 13.321], [0.77, 8.339, 12.478], [1.279, 4.66, 16.31], [9.758, 1.08, 13.798], [9.716, 8.702, 17.27], [3.198, 5.151, 11.774], [6.83, 9.759, 15.8], [9.651, 4.274, 12.996], [2.437, 8.627, 14.695], [3.177, 3.91, 13.515], [7.125, 6.386, 13.868], [7.279, 3.082, 19.727], [0.816, 0.302, 14.828], [5.215, 6.622, 15.156]]}, "run_times": ["melt and quench of 2 cells with the learned potential PET-MAD, 64 runs (164 atoms): 4,223 to 5,994 s each on 4 vCPUs (AMD EPYC).", "r²SCAN relaxation in VASP, 128 runs (164 atoms): 2,207 to 19,687 s each on 16 vCPUs (AMD EPYC, Intel Xeon).", "HSE06 single point in VASP, 4 runs (164 atoms): 1,446 to 2,193 s each on 16 vCPUs (AMD EPYC)."]}